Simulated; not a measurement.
{"formula": "Nb14RhZn", "space_group": "Cmmm", "property": "plasma frequency and Fermi velocity", "method": {"name": "r²SCAN", "program": "The DFT code and BoltzTraP2 26.3.1", "known_error": "In our tests on 28 metals, its plasma frequencies missed the measured ones by 13% in the median and were mostly too high, most of all in the magnets Fe and FeSn, at 1.7 and 2.6 times the measured."}, "notes": ["BoltzTraP2 interpolated the bands from 2316 irreducible k-points. The sums over the Fermi surface are at 300 K, without spin–orbit coupling. The plasma frequency is Drude's, unscreened. All electrons are taken to have one mean free path λ, which isn't calculated. Correlations that make electrons heavier are left out."], "values": {"plasma_frequency_eV": 4.79, "rms_fermi_velocity_1e5_m_per_s": 4.28, "resistivity_times_mean_free_path_1e-16_ohm_m2": 9.83, "lowest_plasma_frequency_eV": 4.1, "highest_plasma_frequency_eV": 5.83, "resistivity_times_mean_free_path_along_best_axis_1e-16_ohm_m2": 6.73, "resistivity_times_mean_free_path_along_worst_axis_1e-16_ohm_m2": 14.0}, "structure": {"cell": {"a": 6.66, "b": 9.175, "c": 9.151}, "sites": [["Nb", "2a", 0, 0, 0], ["Nb", "2b", 0.5, 0, 0], ["Nb", "4e", 0.25, 0.25, 0], ["Nb", "4f", 0.25, 0.25, 0.5], ["Nb", "8n", 0, 0.2464, 0.2572], ["Nb", "8o", 0.256, 0, 0.2559], ["Rh", "2c", 0.5, 0, 0.5], ["Zn", "2d", 0, 0, 0.5]], "relaxed_in": "r²SCAN", "starting_structure": "a calculated one from the Alexandria database"}, "ground_state": {"method": "r²SCAN", "program": "dft", "energy_above_hull_meV_per_atom": 39, "magnetic_order": "none"}, "notes_on_the_results": {"notes": ["The plasma frequency is 5.83 eV along a, 4.24 along b and 4.10 along c, with a root mean square of 4.79. On their own k-mesh, these sums have 0.84 states per eV and atom at the Fermi level.", "The resistivity times λ is 6.73 × 10⁻¹⁶ Ω m² along a, 11.7 along b and 14.0 along c, with a harmonic mean of 9.83."]}, "run_times": {"this_property": ["r²SCAN single point with band energies, 11 runs (16 atoms, 144 k-points): from 7 s (bands at 55 k-points) to 78 s (bands at 320 k-points) on 16 vCPUs, summing to 8.5 min.", "BoltzTraP2, band interpolation and Boltzmann transport, 5 runs (16 atoms, 14 bands): from 5 s (140 irreducible k-points) to 46 s (2,316 irreducible k-points) on 4 vCPUs (AMD EPYC), summing to 74 s.", "Together these used 2.3 vCPU-hours."]}}